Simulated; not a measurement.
{"formula": "Pb5Al3F19", "space_group": "I4cm", "property": "elastic stiffness", "method": {"name": "r²SCAN, from the stresses under strains of about 1% with the atoms relaxed, at 0 K", "program": "dft", "known_error": "In our tests of r²SCAN on semiconductors and insulators without moments, the bulk modulus was typically 6% from the measured one (167 crystals), and the shear modulus 4%, mostly too high (57)."}, "notes": ["The constants are the independent ones, in Voigt's notation, with x along a and y in the plane of a and b.", "The first three moduli are a polycrystal's, as Hill's means of Reuss's and Voigt's bounds, and they give the sound speeds and the Debye temperature. The hydrostatic bulk modulus is a single crystal's, in the limit of zero pressure. The minimum conductivity is Cahill's estimate of what vibrations alone would carry in the same solid fully disordered, at high temperature, and isn't the crystal's.", "An elastically stable crystal can still have unstable vibrations.", "The values leave out spin–orbit coupling.", "The remaining notes are on the crystal's structure and ground state.", "Without spin–orbit coupling, the gap in r²SCAN of a halide of Tl or Pb is typically about 10% too narrow.", "With spin–orbit coupling a gap in r²SCAN is usually too narrow, so it needn't be nearer the real one than the gap without."], "caution": "The crystal's structure or ground state is in some doubt; see the notes after the results.", "structure": {"cell": {"a": 14.113, "c": 7.445}, "sites": [["Pb", "4b", 0.5, 0, 0], ["Pb", "16d", 0.0747, 0.2234, 0.1165], ["Al", "4a", 0, 0, 0.4456], ["Al", "8c", 0.1609, 0.6609, 0.1543], ["F", "4a", 0, 0, 0.1998], ["F", "8c", 0.0782, 0.5782, 0.2498], ["F", "8c", 0.1165, 0.6165, 0.6251], ["F", "8c", 0.2443, 0.7443, 0.071], ["F", "16d", 0.0529, 0.1148, 0.4537], ["F", "16d", 0.067, 0.3069, 0.4955], ["F", "16d", 0.1132, 0.2488, 0.8052]], "relaxed_in": "r²SCAN", "starting_structure": "a measured one from the Crystallography Open Database"}, "values": {"bulk_modulus_GPa": 42.5, "shear_modulus_GPa": 22.5, "young_modulus_GPa": 57.4, "poisson_ratio": 0.27, "elastically_stable": true, "elastic_constants_GPa": {"C11": 101, "C12": 35.6, "C13": 19.0, "C33": 55.4, "C44": 15.2, "C66": 27.9}, "density_g_per_cm3": 6.62, "hydrostatic_bulk_modulus_GPa": 39.9, "bulk_modulus_bounds_GPa": [39.9, 45.0], "shear_modulus_bounds_GPa": [21.1, 24.0], "universal_anisotropy_index": 0.82, "bulk_over_shear_modulus": 1.89, "young_moduli_along_x_y_z_GPa": [85.9, 85.9, 50.1], "linear_compressibilities_along_x_y_z_per_TPa": [5.3, 5.3, 14.4], "longitudinal_sound_speed_km_per_s": 3.31, "transverse_sound_speed_km_per_s": 1.84, "mean_sound_speed_km_per_s": 2.05, "debye_temperature_K": 255, "minimum_lattice_thermal_conductivity_W_per_m_K": 0.68}, "ground_state": {"method": "r²SCAN", "program": "dft", "energy_above_hull_meV_per_atom": 2, "magnetic_order": "none"}, "notes_on_the_results": {"notes": ["The remaining notes are on the crystal's structure and ground state.", "The ground state's band edges weren't searched for again with spin–orbit coupling, so its gap with that may be too wide."]}, "run_times": {"this_property": ["r²SCAN relaxation in a fixed cell for the elastic constants, 5 runs (54 atoms, 24 k-points): from 20 s (1 step) to 1.7 min (6 steps) on 16 vCPUs, summing to 5.9 min."]}}